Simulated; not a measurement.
{"formula": "HoNiGe3", "space_group": "Cmmm", "property": "electric field gradients and quadrupole couplings", "method": {"name": "r²SCAN", "program": "our DFT code", "known_error": "In our tests on 74 crystals, 83 quadrupole couplings of various elements lay typically 10% from the measured ones, and within 25% four times in five, though small ones can be far off."}, "notes": ["The gradients are for atoms at rest. Vzz is the tensor's principal value of largest size. A coupling is the size of eQVzz/h, for the isotope's tabulated quadrupole moment Q (Stone, IAEA, INDC(NDS)-0833, 2021). A site's number counts its element's sites in the structure's order.", "The gradient at Ni is less sure than the known error says. In our repeats of gradients over 0.3 × 10²¹ V/m² that passed our other checks, our DFT code's and VASP's sizes differed by over a quarter at 17 of 48 sites of Ni and 12 of 44 of Ir, against 4% of all others.", "In our tests on five metals of lanthanides with 4f in the core, each relaxed in both codes, our DFT code's and VASP's gradients at atoms other than the lanthanide and Pt differed by up to a quarter, and small ones and their asymmetries by more.", "Any hyperfine field from the 4f moments of Ho is left out.", "The remaining notes are on the crystal's structure and ground state.", "Ho is calculated as trivalent, with its 4f electrons held in the core, so their moment and levels are left out. Its PAW file is pslibrary's, regenerated with an added f projector that was set by agreement with VASP."], "caution": "Some of these results are doubtful; see the notes after them.", "values": {"sites": {"Ho": {"Vzz_1e21_V_per_m2": null}, "Ni": {"Vzz_1e21_V_per_m2": -3.37, "asymmetry": 0.12, "isotope": "61Ni", "quadrupole_coupling_size_MHz": 13.2, "highest_NQR_line_MHz": 6.61}, "Ge1": {"Vzz_1e21_V_per_m2": 10.6, "asymmetry": 0.31, "Vzz_axis": "along a", "isotope": "73Ge", "quadrupole_coupling_size_MHz": 50.4, "highest_NQR_line_MHz": 8.34}, "Ge2": {"Vzz_1e21_V_per_m2": 11.2, "asymmetry": 0.2, "Vzz_axis": "along c", "isotope": "73Ge", "quadrupole_coupling_size_MHz": 53.1, "highest_NQR_line_MHz": 8.83}, "Ge3": {"Vzz_1e21_V_per_m2": 8.48, "asymmetry": 0.2, "Vzz_axis": "along a", "isotope": "73Ge", "quadrupole_coupling_size_MHz": 40.2, "highest_NQR_line_MHz": 6.67}}}, "structure": {"cell": {"a": 4.059, "b": 21.426, "c": 4.055}, "sites": [["Ho", "4i", 0, 0.1684, 0], ["Ni", "4j", 0, 0.3894, 0.5], ["Ge", "4i", 0, 0.4427, 0], ["Ge", "4j", 0, 0.0575, 0.5], ["Ge", "4j", 0, 0.2834, 0.5]], "relaxed_in": "r²SCAN", "starting_structure": "a calculated one from the Materials Project"}, "ground_state": {"method": "r²SCAN", "program": "our DFT code", "energy_above_hull_meV_per_atom": 0, "magnetic_order_without_4f_moments": "none"}, "notes_on_the_results": {"notes": ["In 10²¹ V/m², Vzz comes out as +2.72 (asymmetry 0.93) at Ho. That isn't given as a value, since the 4f electrons are frozen as a round shell, which leaves out their own gradient.", "By Löwdin's projections, Ge1's p orbital along the axis of Vzz holds 0.85 electrons, and the two across it 0.97 each on average; Ge2's p orbital along the axis of Vzz holds 0.84 electrons, and the two across it 0.98 each on average; Ge3's p orbital along the axis of Vzz holds 0.88 electrons, and the two across it 1.08 each on average. These counts move charge from anions to cations, so they compare only between sites with like neighbours, and to about 0.03 electron. In our tests an imbalance of under 0.2 electron followed the gradient poorly.", "At Ni, a coarser mesh of k-points may change the gradient by up to a quarter, or by 0.04 × 10²¹ V/m² where it is small.", "Where the asymmetry is near 1, Vzz's sign and axis say little."]}, "run_times": {"this_property": ["Our DFT code, r²SCAN single point with electric field gradients, 2 runs (10 atoms): 16 s (1,024 k-points) and 35 s (2,340 k-points) on 16 vCPUs (AMD EPYC).", "Our DFT code, r²SCAN single point (10 atoms, 560 k-points): 52 s on 4 vCPUs (AMD EPYC).", "Together these used 17 vCPU-minutes."]}}